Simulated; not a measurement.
{"formula": "CsNiF3", "space_group": "R-3m", "property": "magnetic ordering temperature, exchange couplings and magnons", "method": {"name": "r²SCAN+U (U = 2.4 eV on Ni) fit to collinear orders' energies, with a classical Monte Carlo", "program": "The DFT code and UppASD 6.0.2", "known_error": "On oxides and fluorides with a U it was mostly too low, and came within a quarter of the measured ordering temperature for 7 of 9 in our first test but only 1 of 11 in a second, where it gave 0.1 to 2 times the measured one, and it was far too high for a ferromagnetic iodide."}, "notes": ["The couplings are from the energies of collinear orders, with the relaxed crystal held. 14 runs were made, in cells of up to 30 atoms. The k-meshes have 24 to 49 points.", "The magnons are from linear spin-wave theory without anisotropy.", "The Curie–Weiss temperature is much rougher than an ordering temperature, and can have the wrong sign where couplings compete.", "A coupling's neighbours are the number of such pairs that an atom of its first site has, on average.", "With the same couplings, quantum spins S would have mean-field and Curie–Weiss temperatures (S + 1)/S times as large as these classical ones.", "With a U the couplings and magnons may still be too strong. Classical spins order too low, which can hide that in the temperature.", "An element's sites are numbered as they come in the structure.", "The remaining notes are on the crystal's structure and ground state.", "In our tests on five chlorides and bromides, the gap in r²SCAN with a U was up to 1.5 eV too narrow. We have tested no fluoride, whose gap may be several eV too narrow.", "r²SCAN+U can choose the wrong magnetic order, or give one to a crystal that really has none."], "caution": "Some of these results are doubtful; see the notes after them.", "values": {"neel_temperature_K": 52, "mean_field_temperature_K": 106, "curie_weiss_temperature_K": -55, "model_keeps_the_order": true, "magnon_bandwidth_meV": 30, "fastest_magnon_speed_km_per_s": 3.8, "slowest_magnon_speed_km_per_s": 2.6, "mean_spins_with_what_they_induce_μB": {"Ni1": 2.0, "Ni2": 2.0}, "chief_couplings": [{"pair": "Ni1–Ni2", "distance_Å": 2.69, "neighbours": 2, "spins": "parallel", "J_meV": 3.0}, {"pair": "Ni1–Ni2", "distance_Å": 5.92, "neighbours": 6, "spins": "opposed", "J_meV": 0.02}, {"pair": "Ni2–Ni2", "distance_Å": 4.1, "neighbours": 3, "spins": "opposed", "J_meV": -9.1}, {"pair": "Ni2–Ni2", "distance_Å": 6.15, "neighbours": 6, "spins": "parallel", "J_meV": -0.06}]}, "measured": ["Measured on CsNiF3 (P63/mmc): Curie-Weiss temperature 17 K (fit 46-300 K with Van Vleck term, isotropic, Curie-Faraday susceptibility).", "Measured on CsNiF3 (2H, P63/mmc): Curie-Weiss temperature 22 K (Curie-Weiss fit, 70-300 K).", "Measured on CsNiF3 (BaNiO3 type, P63/mmc): Néel temperature 2.61 K (three-dimensional ordering of ferromagnetic chains).", "Measured on CsNiF3 (P63/mmc): Néel temperature 2.61 K (3-d ordering of ferromagnetic chains)."], "structure": {"cell": {"a": 6.149, "c": 22.292}, "sites": [["Cs", "3a", 0, 0, 0], ["Cs", "6c", 0, 0, 0.2147], ["Ni", "3b", 0, 0, 0.5], ["Ni", "6c", 0, 0, 0.3793], ["F", "9e", 0.5, 0, 0], ["F", "18h", 0.1421, 0.8579, 0.5595]], "relaxed_in": "r²SCAN+U (U = 2.4 eV on Ni)", "starting_structure": "a calculated one from the Materials Project"}, "ground_state": {"method": "r²SCAN+U", "program": "dft", "energy_above_hull_meV_per_atom": 0, "magnetic_order": "antiferromagnetic"}, "notes_on_the_results": {"notes": ["They are fitted to E = −Σ J e·e over pairs of unit vectors, so a positive J favours parallel spins. There are 7 couplings, out to 6.7 Å, which take in those of longer bonds. Of the couplings, 3 are too small to tell from none, and taken as none. The fit misses the energies by 0.00 meV per spin, where those energies span 22 meV per spin.", "All of one atom's couplings add up to: Ni1 +5.86, Ni2 +29.8 meV. In such a sum each counts as positive where it favours this order. In the model, parallel spins lie 18 meV per spin above this order, with the structure held.", "In the model this order is stable against every small turn, so no spiral, canting or other order lies lower.", "Near its ordering temperature its more weakly coupled spins have lost most of their order, which loosens the ties among the rest. So that temperature is from a second Monte Carlo, on a larger sample that is shaped for the stiffness left there. It is only an estimate, and may be the temperature at which the order spreads across one of that sample's layers."]}, "run_times": {"this_property": ["r²SCAN+U single point, 6 runs (spin-polarised): from 11 s (15 atoms, 49 k-points) to 24 s (30 atoms, 25 k-points) on 4 vCPUs (AMD EPYC), summing to 1.7 min.", "r²SCAN+U single point, 8 runs (30 atoms, 24 k-points, spin-polarised): 11 to 25 s each on 16 vCPUs (AMD EPYC), summing to 2.1 min.", "UppASD, classical Heisenberg Monte Carlo temperature scan with the model's ground state and spin waves (6 spins and 34 couplings per cell, supercells of some thousands of spins): 33 s on 16 vCPUs (AMD EPYC).", "UppASD, classical Heisenberg Monte Carlo temperature scan on a larger sample (a supercell of some tens of thousands of spins): 3.2 min on 16 vCPUs (AMD EPYC).", "Together these used 1.7 vCPU-hours."]}}